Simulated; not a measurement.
{"formula": "Na7Co2O6", "space_group": "C2/c", "property": "the band gap in LAK, TASK, mTASK or HLE17, semilocal stand-ins for a hybrid", "method": {"name": "a meta-GGA made for gaps, starting from the crystal as relaxed in r²SCAN", "program": "VASP 6.6.1", "settings": {"functional": "TASK"}, "run_in": "TASK", "in_general": "Each meta-GGA is self-consistent on the ground state's structure and magnetic order, without spin–orbit coupling. Against measured gaps, our mean signed errors for s–p semiconductors and for insulators over 4.5 eV were: TASK +0.1 and −0.5 eV, mTASK +0.4 and +0.5, LAK −0.2 and −2.4, HLE17 −0.3 and −1.7, and r²SCAN −0.6 and −2.5. All were low for oxides with empty d shells, and TASK averaged −0.7 in oxides and fluorides. VASP gives the levels, and our own scripts find the band edges. Any check in GPAW calls Libxc through a wrapper of our own for LAK and HLE17, and makes some of its PAW files afresh.", "caveats": ["The ground state's runs didn't search the filling of the open d or f shell, so a state of lower energy, perhaps with a gap, may have been missed."]}, "values": {"band_gap_in_TASK_in_eV": 0, "excess_of_the_least_direct_gap_over_the_band_gap_in_TASK_in_eV": null}, "structure": {"cell": {"a": 14.561, "b": 5.709, "c": 10.491, "beta": 105.27}, "sites": [["Na", "4e", 0, 0.0727, 0.25], ["Na", "8f", 0.0598, 0.362, 0.6508], ["Na", "8f", 0.1678, 0.4071, 0.4053], ["Na", "8f", 0.2251, 0.0343, 0.8069], ["Co", "8f", 0.1249, 0.1143, 0.0388], ["O", "8f", 0.0955, 0.2301, 0.8749], ["O", "8f", 0.1209, 0.2712, 0.1883], ["O", "8f", 0.1751, 0.1739, 0.5838]], "relaxed_in": "r²SCAN", "starting_structure": "a measured one from the Crystallography Open Database"}, "notes_on_the_results": {"notes": ["Band gap in TASK, by VASP, on the structure and in the magnetic order that r²SCAN gave: none, so it is a metal. It keeps the ground state's symmetry and order of moments, so a gapped state with the orbitals or the charges ordered otherwise would be missed.", "Band gap in r²SCAN itself, by our DFT code in the ground state: none, so it is a metal.", "Moments within atomic spheres in TASK: Co 2.60 μB (r²SCAN has 2.48), O 0.25 μB (r²SCAN has 0.25)."]}, "run_times": {"this_calculation": ["VASP, TASK ground state and band-edge search, including its r²SCAN start (30 atoms, 60 k-points, spin-polarised): 77 min on 16 vCPUs (AMD EPYC)."]}}